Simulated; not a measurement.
{"formula": "CaIn2SnTe4", "space_group": "P2/m", "property": "relaxed structure and formation energy", "method": {"name": "r²SCAN+rVV10", "program": "dft"}, "notes": ["A learned potential took the relaxation's first steps, and DFT finished it. No distortion of lower symmetry was looked for, except any that an order of spins or orbitals brings, so the crystal may be unstable against one.", "The values with spin–orbit coupling rest on a further run, with no atom moved. All the others leave it out.", "The hull is built from a list of measured and predicted phases of these elements, in the same method. Most of those were relaxed by a learned potential and then loosely by DFT, which in a few left the potential's cell as it was.", "The states at the Fermi level are averaged over about 0.1 eV.", "A label such as In1 counts that element's sites, in the structure's order.", "The formation energy is relative to fcc Ca, fcc In, grey Sn and trigonal Te.", "Our list of phases has no other structure of this formula, so none was compared."], "structure": {"cell": {"a": 7.673, "b": 4.404, "c": 7.761, "beta": 109}, "sites": [["Ca", "1a", 0, 0, 0], ["In", "1f", 0, 0.5, 0.5], ["In", "1g", 0.5, 0, 0.5], ["Sn", "1e", 0.5, 0.5, 0], ["Te", "2m", 0.2475, 0, 0.7469], ["Te", "2n", 0.2491, 0.5, 0.252]], "relaxed_in": "r²SCAN+rVV10", "before_relaxation": {"source": "a calculated one from the Alexandria database", "space_group": "P2/m", "cell": {"a": 7.78, "b": 4.464, "c": 7.829, "beta": 108.89}, "sites": [["Ca", "1a", 0, 0, 0], ["In", "1f", 0, 0.5, 0.5], ["In", "1g", 0.5, 0, 0.5], ["Sn", "1e", 0.5, 0.5, 0], ["Te", "2m", 0.2497, 0, 0.7495], ["Te", "2n", 0.2489, 0.5, 0.2497]]}}, "values": {"formation_energy_eV_per_atom": -0.676, "energy_above_hull_meV_per_atom": 96, "cohesive_energy_eV_per_atom": 3.3, "band_gap_eV": 0.0, "states_at_fermi_level_per_eV_per_atom": 0.49, "unenhanced_sommerfeld_coefficient_mJ_per_K2_per_mol_of_atoms": 1.15, "density_g_per_cm3": 6.02, "volume_Å3_per_atom": 31.0, "magnetic_order": "none", "formation_energy_with_spin_orbit_eV_per_atom": -0.669, "band_gap_with_spin_orbit_eV": 0.0, "states_at_fermi_level_with_spin_orbit_per_eV_per_atom": 0.48, "dimensions_of_bonding": 3, "is_polar": false, "nearest_neighbours_Å": {"In–Te": 3.12, "Ca–Te": 3.15, "Sn–Te": 3.16}, "neighbours": {"Ca": "6 Te at 3.15 Å [CaTe₆ octahedron]", "In1": "6 Te at 3.12 Å [InTe₆ octahedron]", "In2": "6 Te at 3.14 Å [InTe₆ octahedron]", "Sn": "6 Te at 3.16 Å [SnTe₆ octahedron]", "Te1": "3 In (2 at 3.12 and 1 at 3.14 Å), 1 Ca at 3.15 Å and 2 Sn at 3.16 Å", "Te2": "3 In (1 at 3.12 and 2 at 3.14 Å), 2 Ca at 3.15 Å and 1 Sn at 3.16 Å"}, "lowest_mixture_of_other_formulas": [{"formula": "InTe", "space_group": "R3m", "share_of_atoms": 0.5, "formation_energy_eV_per_atom": -0.439, "structure_is_by_analogy": true}, {"formula": "CaTe", "space_group": "Fm-3m", "share_of_atoms": 0.25, "formation_energy_eV_per_atom": -1.927, "structure_is_from": "the Materials Project"}, {"formula": "SnTe", "space_group": "Fm-3m", "share_of_atoms": 0.25, "formation_energy_eV_per_atom": -0.283, "structure_is_from": "the Materials Project"}], "energy_above_that_mixture_meV_per_atom": 96}, "notes_on_the_results": {"notes": ["Through its 6 Te, Ca shares edges with 2 Ca, 6 In and 4 Sn, and corners with 6 In. Through its 6 Te, In1 shares edges with 4 Ca, 6 In and 2 Sn, and corners with 6 Sn. Through its 6 Te, In2 shares edges with 2 Ca, 6 In and 4 Sn, and corners with 6 Ca. Through its 6 Te, Sn shares edges with 4 Ca, 6 In and 2 Sn, and corners with 6 In.", "No lower state came from starting with parallel or opposed spins."], "on_the_method": {"known_error": "On compounds with a large volume per atom in our tests, it missed measured formation enthalpies by 0.06 eV per atom and volumes by 1.7% on average. Its competing phases and elements may have used any of our builds. Put on one zero, their energies agreed within 0.13 meV per atom in nine of ten, but about one magnetic run in fifty ended in another state."}}, "run_times": {"relaxation_and_ground_state": ["The learned potential PET-MAD, first guess at the structure, which DFT may not use (8 atoms): 15 s on 4 vCPUs (Intel Xeon).", "r²SCAN+rVV10 single point, 4 runs (8 atoms): from 15 s (120 k-points, light settings) to 17 s (128 k-points, light settings) on 4 vCPUs (AMD EPYC), summing to 64 s.", "r²SCAN+rVV10 single point, 8 runs: from 7 s (8 atoms, 120 k-points, spin-polarised, light settings) to 17 s (16 atoms, 64 k-points, spin-polarised, light settings) on 16 vCPUs (AMD EPYC), summing to 90 s.", "r²SCAN+rVV10 relaxation (8 atoms, 144 k-points, 4 steps): 10 s on 16 vCPUs (AMD EPYC).", "r²SCAN+rVV10 single point with band energies (8 atoms, 200 k-points, bands at 269 k-points): 14 s on 16 vCPUs (AMD EPYC).", "r²SCAN+rVV10 single point with density of states (8 atoms, 80 k-points, 640-point k-mesh for the density of states): 10 s on 16 vCPUs (AMD EPYC).", "r²SCAN+rVV10+SOC single point with density of states (8 atoms, 80 k-points, 640-point k-mesh for the density of states): 33 s on 16 vCPUs (AMD EPYC).", "Together these used 47 vCPU-minutes."]}}